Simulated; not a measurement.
{"formula": "Cs3LiTi7O16", "space_group": "P1", "property": "point defect", "of": {"defect": "Ce on Li's site"}, "method": {"name": "DD-RSH-CAM supercell at one k-point, with the atoms held where r²SCAN left them after a search in PBEsol, and corrected for its size", "program": "VASP 6.6.1, with our DFT code for the band gap and the permittivities, and pydefect 0.10.1 for the correction", "known_error": "Levels of a 4f shell weren't checked against measurement, but in r²SCAN Eu's lay 1.1 and 2.9 eV nearer the valence band, in two crystals, than an empirical model of spectra puts them."}, "notes": ["Charges from +3 to +1 were calculated, in a supercell of 81 atoms whose images lie 10.3 Å apart. There, at one mean-value k-point, away from Γ, VASP relaxed eleven defect structures with PBEsol, and then, with r²SCAN, the best at each charge that the defect held. A relaxation stops, often at its first step in the second functional, once it is predicted to gain under 4 meV more in the first or 8 meV in the second, and that gain is counted. One that runs out of steps may have up to 50 meV left. The size correction (after Kumagai and Oba) uses a static permittivity of 9 to 55 by axis.", "Where Ce has a partly filled d or f shell, its levels are less sure, since its structures and spins come from semilocal functionals, and a hybrid too can misplace such a shell. Spin–orbit coupling is left out, though it is strong in the f shell of Ce.", "Only the nearest neighbours are listed, so longer bonds may be left out.", "The remaining notes are on the crystal's structure and ground state.", "In a wide-gap oxide of Ti, V, Nb, Ta, Mo or W, the gap in r²SCAN is typically 0 to 15% below the measured edge of absorption, by our tests."], "caution": "Some of these results are doubtful; see the notes after them.", "structure": {"cell": {"a": 7.06, "b": 7.089, "c": 8.819, "alpha": 103.73, "beta": 89.93, "gamma": 114.7}, "sites": [["Cs", "1a", 0, 0, 0], ["Cs", "1a", 0.311, 0.6888, 1.0077], ["Cs", "1a", 0.6946, 0.318, 1.0157], ["Li", "1a", 0.0445, 0.6405, 0.3747], ["Ti", "1a", -0.0431, 0.3567, 0.6179], ["Ti", "1a", 0.2035, 0.0981, 0.6194], ["Ti", "1a", 0.285, 0.3971, 0.3735], ["Ti", "1a", 0.449, 0.8498, 0.6183], ["Ti", "1a", 0.5464, 0.145, 0.3906], ["Ti", "1a", 0.7107, 0.6037, 0.6191], ["Ti", "1a", 0.803, 0.8811, 0.3741], ["O", "1a", 0.0545, 0.1639, 0.4429], ["O", "1a", 0.1521, 0.4391, 0.2325], ["O", "1a", 0.0967, 0.272, 0.752], ["O", "1a", 0.2063, 0.5736, 0.5653], ["O", "1a", 0.3134, 0.9241, 0.4522], ["O", "1a", 0.3347, 1.0096, 0.7559], ["O", "1a", 0.3989, 0.2137, 0.2563], ["O", "1a", 0.4502, 0.3349, 0.5756], ["O", "1a", 0.5532, 0.6628, 0.4389], ["O", "1a", 0.6023, 0.7772, 0.7509], ["O", "1a", 0.6567, 0.9834, 0.2566], ["O", "1a", 0.6967, 0.0887, 0.5751], ["O", "1a", 0.7976, 0.4111, 0.4523], ["O", "1a", 0.8911, 0.7357, 0.233], ["O", "1a", 0.8667, 0.5418, 0.7556], ["O", "1a", 0.9388, 0.8413, 0.565]], "relaxed_in": "r²SCAN", "starting_structure": "a guess, made by putting other elements into another crystal's structure, and relaxing or resizing it with learned potentials"}, "values": {"host_band_gap_eV": 6.27, "stable_charges": null, "transition_levels": [{"charges": "+3/+2", "above_valence_band_eV": 3.68, "below_conduction_band_eV": 2.59}, {"charges": "+2/+1", "above_valence_band_eV": null, "below_conduction_band_eV": null}, {"charges": "+1/0", "above_valence_band_eV": null, "below_conduction_band_eV": null}]}, "ground_state": {"method": "r²SCAN", "program": "our DFT code", "energy_above_hull_meV_per_atom": 0, "magnetic_order": "none"}, "notes_on_the_results": {"notes": ["VASP then ran DD-RSH-CAM on three of the defect's structures and on the perfect cell, with the atoms held. Those are the states that were stable in r²SCAN or might become so, with any other spin that lay lowest in PBEsol but that neither of the two could hold, and the hybrid hasn't tested any other charge. The valence-band top is the perfect cell's highest level, moved by r²SCAN's step from its k-point to the true top, and the gap of 6.3 eV is DD-RSH-CAM's by our DFT code. DD-RSH-CAM's share of exact exchange falls from 100% at short range to 24% at long range, which is the inverse of the crystal's electronic permittivity, and is half way between at 0.4 Å. Where a band edge is made of d levels whose shell isn't full, DD-RSH-CAM's gap can be far too wide: by 1 to 3 eV in the monoxides from MnO to NiO (Liu et al., 2020, J. Phys.: Condens. Matter 32, 015502). In our tests it is 0.7 eV too wide in TiO₂, whose shell is empty, and in LiCoO₂, whose cobalt has no moment, it is 6.5 eV where HSE06 gives 4.2.", "As the Fermi level rises through the gap, the defect's charge seems to go from +3 to +2, then +1, then 0. (+3/+2) lies 3.68 eV above the valence-band top and 2.59 eV below the conduction-band bottom. (+2/+1) isn't settled: at a charge of +1, a further electron may well be held like the one before it, but this method can't show by how much. (+1/0) isn't settled: at a charge of +1, a further electron may well be held like the one before it, but this method can't show by how much. It isn't known whether the defect can turn negative.", "Counting from the valence-band top, the study from r²SCAN's energies, in HSE06's gap of 4.6 eV, has (+3/+2) at 3.00 eV; (+2/+1) at 4.38 eV; (+1/0) not settled. That puts (+3/+2) 1.55 eV and (+2/+1) 0.18 eV below HSE06's conduction-band bottom.", "At a charge of +3, it has 6 O at 2.13 to 2.34 Å, where Li had 6 O at 2.05 to 2.28 Å. At a charge of +2, with one unpaired electron and 97% of the atoms' spin on one Ce, it has 6 O at 2.19 to 2.42 Å, where Li had 6 O at 2.05 to 2.28 Å, and lies 0.3 Å off the site.", "At a charge of +3, DD-RSH-CAM leaves a force of 1.2 eV/Å, net of any in the perfect cell, on an atom, so that state might gain up to some tenths of an eV by relaxing.", "These further numbers aren't settled. By DD-RSH-CAM's own states, at +3, +2 and +1, (+2/+1) lies 0.53 eV inside the conduction band.", "The remaining notes are on the crystal's structure and ground state.", "The crystal's relaxation moved far from the starting structure."]}, "run_times": {"this_property": ["Our DFT code, r²SCAN DFPT permittivity and Born charges with their ground state (27 atoms, 24 k-points, further k-points of its own for the field's response): 19 s on 16 vCPUs (AMD EPYC).", "Our DFT code, RPA@r²SCAN dielectric matrix at one q-point with its ground state (27 atoms, 2 k-points, 1,615 empty bands, 150 eV screening cutoff): 80 s on 16 vCPUs (Intel Xeon).", "Our DFT code, DD-RSH-CAM single point (27 atoms, 18 k-points): 1.9 min on 16 vCPUs (AMD EPYC).", "Our DFT code, DD-RSH-CAM's screened stand-in single point with band energies (27 atoms, 18 k-points, bands at 4 k-points): 3.5 min on 16 vCPUs (AMD EPYC).", "Our DFT code, r²SCAN single point (27 atoms, 24 k-points): 28 s on 4 vCPUs (Intel Xeon).", "Our DFT code, HSE06 single point with band energies (27 atoms, 18 k-points, bands at 4 k-points): 3.1 min on 16 vCPUs (Intel Xeon).", "Our DFT code, r²SCAN single point with band energies (27 atoms, 48 k-points, bands at 4 k-points): 10 s on 16 vCPUs (AMD EPYC).", "Our DFT code, r²SCAN DFPT Γ-point phonons, permittivity and Born charges with their ground state (27 atoms, 24 k-points, further k-points of its own for the field's response): 76 s on 16 vCPUs (AMD EPYC).", "pydefect, finite-size charge corrections, 17 runs: 2 to 5 s each on 4 vCPUs (AMD EPYC), summing to 56 s.", "Its runs, timed or not, include those on the perfect crystal, and the semilocal search for the defect's structures."]}}